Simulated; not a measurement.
{"formula": "Cs", "space_group": "Im-3m", "property": "the elastic constants, and the bulk, shear and Young's moduli, in a hybrid", "method": {"name": "small strains in a hybrid, starting from the crystal as relaxed in B3LYP", "program": "dft", "run_in": "B3LYP", "as_run": ["The DFT code strained the relaxed crystal in B3LYP. Its stresses are corrected for a coarse k-mesh by runs of r²SCAN. r²SCAN has next to no gap there, so that correction is rough. With unscreened exchange a metal's shear constants may be further off."], "by_quantity": ["elastic constant C₁₁, elastic constant C₁₂, elastic constant C₁₃, elastic constant C₃₃, elastic constant C₄₄, elastic constant C₆₆: B3LYP; from a calculation that gave no moduli"], "in_general": "The crystal is strained slightly along each independent direction, in the hybrid that relaxed it and its own magnetic order. Each cell's atoms are relaxed on a coarse k-mesh, and r²SCAN's change of stress on a fine one corrects for that, except in a magnetic or correlated insulator, or where a strain nearly closes r²SCAN's gap. The moduli are Hill's means at 0 K. The DFT code relaxes the crystal and each strained cell's atoms, and gives the stresses. Our own scripts combine them and fit the constants.", "caveats": ["Those differ slightly, which adds to the error of any difference between the runs, and can by itself fail a check."]}, "caution": "Some of these results are doubtful; see the notes after them.", "values": {"bulk_modulus_in_GPa": null, "shear_modulus_in_GPa": null, "Young's_modulus_in_GPa": null}, "structure": {"cell": {"a": 6.291}, "sites": [["Cs", "2a", 0, 0, 0]], "relaxed_in": "B3LYP", "starting_structure": "a measured one from the Crystallography Open Database"}, "notes_on_the_results": {"notes": ["The DFT code strained the relaxed crystal in B3LYP. Its stresses are corrected for a coarse k-mesh by runs of r²SCAN. r²SCAN has next to no gap there, so that correction is rough. With unscreened exchange a metal's shear constants may be further off.", "Elastic constants in GPa (atoms relaxed under strains of about 2%): C₁₁ = 1.4, C₁₂ = 2.0, C₄₄ = 1.3.", "The crystal is mechanically unstable, and has no moduli: a strain in the proportions ε₁ = ε₂ = −0.5, ε₃ = 1 lowers its energy. That strain's stiffness is so near zero that a small error could reverse this.", "With 512 k-points on the coarse mesh in place of 343, it isn't clearly stable either."], "on_the_method": {"caveats": ["The crystal is mechanically unstable, and has no moduli: a strain in the proportions ε₁ = ε₂ = −0.5, ε₃ = 1 lowers its energy. That strain's stiffness is so near zero that a small error could reverse this.", "With 512 k-points on the coarse mesh in place of 343, it isn't clearly stable either."]}}, "run_times": {"this_calculation": ["r²SCAN relaxation in a fixed cell for the elastic constants (1 atom, 15×15×15 k-mesh, 1 step): 5 s on 4 vCPUs (AMD EPYC).", "r²SCAN relaxation in a fixed cell for the elastic constants, 2 runs (1 atom, 15×15×15 k-mesh, 1 step): 5 to 8 s each on 16 vCPUs.", "B3LYP relaxation in a fixed cell for the elastic constants, 2 runs (1 atom, 7×7×7 k-mesh, 1 step): 25 to 49 s each on 16 vCPUs.", "r²SCAN single point for the elastic constants, 4 runs (1 atom): from 5 s to 9 s (both of those: 8×8×8 k-mesh) on 4 vCPUs, summing to 31 s.", "r²SCAN single point for the elastic constants, 2 runs (1 atom, 15×15×15 k-mesh): 8 to 16 s each on 4 vCPUs.", "B3LYP single point for the elastic constants, 2 runs (1 atom, 8×8×8 k-mesh): 53 to 61 s each on 16 vCPUs.", "Together these used 58 vCPU-minutes."]}}